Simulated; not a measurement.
{"formula": "La2ZnO4", "space_group": "Pnma", "property": "electronic permittivity and Born charges", "method": {"name": "HSE06 perturbation theory, with the ions held, on the structure from r²SCAN", "program": "dft", "known_error": "In our tests of HSE06 on 19 crystals without moments, the electronic permittivity was typically 2% from the measured one, and at worst 35% too low."}, "notes": ["The indices and the reflectance, at normal incidence, hold well below the gap and above the vibrations, and the polarisability is by Clausius and Mossotti's relation. A single permittivity is a mean over directions, and the single index and the reflectance follow from the mean electronic permittivity. The principal indices are listed lowest first, and the birefringence is their spread.", "Tensors have x along a and y in the plane of a and b, and a Born tensor is that of the atom at its site's listed position, with a row for each direction of the field. An element's sites are numbered in the structure's order.", "The structure's stability wasn't tested in HSE06.", "The remaining notes are on the crystal's structure and ground state.", "The gap in r²SCAN is typically 20 to 30% too narrow, by our tests."], "structure": {"cell": {"a": 11.389, "b": 3.835, "c": 11.044}, "sites": [["La", "4c", 0.0972, 0.25, 0.1935], ["La", "4c", 0.113, 0.25, 0.5931], ["Zn", "4c", 0.1896, 0.25, 0.8838], ["O", "4c", 0.0177, 0.25, 0.3932], ["O", "4c", 0.0339, 0.25, 0.8268], ["O", "4c", 0.2535, 0.25, 0.0368], ["O", "4c", 0.2799, 0.25, 0.7403]], "relaxed_in": "r²SCAN", "starting_structure": "a calculated one from the Materials Project"}, "values": {"electronic_permittivity": 3.57, "refractive_index": 1.89, "principal_refractive_indices": [1.874, 1.89, 1.904], "birefringence": 0.029, "reflectance_below_the_gap": 0.095, "electronic_polarisability_Å3_per_formula_unit": 13.3, "electronic_permittivity_tensor": [[3.62, 0, 0], [0, 3.57, 0], [0, 0, 3.51]], "born_charges_e": [{"site": "La1", "mean": 3.97, "tensor": [[4.01, 0, -0.73], [0, 4.5, 0], [-0.82, 0, 3.41]]}, {"site": "La2", "mean": 3.89, "tensor": [[3.96, 0, 0.46], [0, 4.18, 0], [0.39, 0, 3.52]]}, {"site": "Zn", "mean": 1.74, "tensor": [[2.21, 0, 0.19], [0, 0.63, 0], [0.32, 0, 2.37]]}, {"site": "O1", "mean": -2.59, "tensor": [[-2.3, 0, 0.13], [0, -2.56, 0], [0.11, 0, -2.89]]}, {"site": "O2", "mean": -2.32, "tensor": [[-2.77, 0, -0.21], [0, -2.32, 0], [-0.18, 0, -1.87]]}, {"site": "O3", "mean": -2.3, "tensor": [[-2.4, 0, 0], [0, -2.04, 0], [0.01, 0, -2.45]]}, {"site": "O4", "mean": -2.4, "tensor": [[-2.71, 0, 0.1], [0, -2.38, 0], [-0.13, 0, -2.09]]}]}, "ground_state": {"method": "r²SCAN", "program": "dft", "energy_above_hull_meV_per_atom": 37, "magnetic_order": "none"}, "run_times": {"this_property": ["HSE06 single point (28 atoms, 6 k-points): 21 s on 16 vCPUs (AMD EPYC).", "HSE06 DFPT permittivity and Born charges with their ground state (28 atoms, 6 k-points): 11 min on 16 vCPUs (AMD EPYC).", "Together these used 3.1 vCPU-hours."]}}